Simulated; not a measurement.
{"formula": "Ti6FeCo5", "space_group": "Cmmm", "property": "electric field gradients and quadrupole couplings", "method": {"name": "r²SCAN", "program": "dft", "known_error": "In our tests on 74 crystals, none a known magnet or with a U, 83 quadrupole couplings lay typically 10% from the measured ones, but small ones can be far off, and in four salts with nearly degenerate d orbitals Fe's Mössbauer splittings were mostly 1.6 to 3 times too large."}, "notes": ["The gradients are those of the magnetic state, whose order, uneven filling of the orbitals or slight distortion can give a site a gradient or an asymmetry that the structure's symmetry forbids. An NQR line leaves out the hyperfine field of that order, which would split it.", "The remaining notes are on the crystal's structure and ground state.", "r²SCAN can give a metal moments that are too large, or that the real one lacks, and can choose the wrong order."], "caution": "Some of these results are doubtful; see the notes after them.", "structure": {"cell": {"a": 4.222, "b": 12.668, "c": 5.973}, "sites": [["Ti", "4k", 0, 0, 0.2477], ["Ti", "8n", 0, 0.3344, 0.249], ["Fe", "2b", 0.5, 0, 0], ["Co", "2c", 0.5, 0, 0.5], ["Co", "4i", 0, 0.1673, 0], ["Co", "4j", 0, 0.1666, 0.5]], "relaxed_in": "r²SCAN", "starting_structure": "a calculated one from the Alexandria database"}, "values": {"sites": null}, "ground_state": {"method": "r²SCAN", "program": "dft", "energy_above_hull_meV_per_atom": 0, "magnetic_order": "ferromagnetic"}, "notes_on_the_results": {"notes": ["The gradients are for atoms at rest. Vzz is the tensor's principal value of largest size, in 10²¹ V/m², and η its asymmetry. C_Q is the size of eQVzz/h, for ⁵⁹Co, which has spin 7/2 and Q = +420 mb (Stone, IAEA, INDC(NDS)-0833, 2021). A site's number counts its element's sites in the structure's order. None is given as a value, since a gradient at Co didn't settle.", "At Co1, Vzz = −0.77 along c and η = 0.14, so ⁵⁹Co has C_Q = 7.83 MHz and its highest NQR line at 1.67 MHz.", "At Co2, Vzz = +0.44 along c and η = 0.18, so ⁵⁹Co has C_Q = 4.45 MHz and its highest NQR line at 0.951 MHz. A coarser mesh of k-points changes it by 11%.", "The gradient at Co3 didn't settle, since its Vzz of about −0.05 changes by 0.10 on a coarser mesh of k-points.", "By Löwdin's projections, Co1's d orbitals hold 7.79 electrons, and dxy + dx²−y² − (dxz + dyz)/2 − dz² is −0.01, with z along the axis of Vzz; Co2's d orbitals hold 7.79 electrons, and dxy + dx²−y² − (dxz + dyz)/2 − dz² is +0.01, with z along the axis of Vzz. These counts move charge from anions to cations, so they compare only between sites with like neighbours, and to about 0.03 electron. A positive imbalance makes Vzz more positive, but uneven p orbitals, which aren't counted, often outweigh it.", "Vzz at other sites: Ti1 −0.43, Ti2 −0.23 (with η = 0.90), Fe −0.13. Vzz at Fe is unsure, since it changes much with the k-points.", "At another element's site that isn't called unsure, a coarser mesh of k-points may change the gradient by up to a quarter, or by 0.04 × 10²¹ V/m² where it is small."]}, "run_times": {"this_property": ["r²SCAN single point with electric field gradients, 2 runs (12 atoms, spin-polarised): 57 s (540 k-points) and 92 s (1,152 k-points) on 16 vCPUs (Intel Xeon).", "r²SCAN single point (12 atoms, 540 k-points, spin-polarised): 44 s on 16 vCPUs (AMD EPYC).", "Together these used 51 vCPU-minutes."]}}